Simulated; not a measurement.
{"formula": "YSc2Ag", "space_group": "Immm", "property": "Bader charges", "method": {"name": "r²SCAN, with Bader's analysis of the density", "program": "our DFT code", "known_error": "In our tests on over 100 crystals, our DFT code's and VASP's mean charges of an element differed by 0.01 e in the median, and by about 0.3 e at most, in perchlorates, where our DFT code's match a calculation with all the electrons."}, "notes": ["A Bader charge is not an oxidation state: in a salt it's usually smaller, and in an alloy it also counts how the atoms share the space.", "Our own script averages the atoms' charges, and gives any maximum of the density on a bond between two like atoms of a non-metal or metalloid to those atoms.", "Electrons between the atoms, as in an electride, count as an atom's unless the density has a maximum there."], "caution": "Some of these results are doubtful; see the notes after them.", "structure": {"cell": {"a": 3.519, "b": 5.131, "c": 10.876}, "sites": [["Y", "2a", 0, 0, 0], ["Sc", "4j", 0.5, 0, 0.2851], ["Ag", "2c", 0.5, 0.5, 0]], "relaxed_in": "r²SCAN", "starting_structure": "a calculated one from the Alexandria database"}, "values": {"mean_charges_e": {"Y": null, "Sc": null, "Ag": -2.22}, "mean_basin_volumes_Å3": {"Y": 19.7, "Sc": 19.2, "Ag": 35.1}, "electrons_outside_the_atoms_per_formula_unit": null}, "ground_state": {"method": "r²SCAN", "program": "our DFT code", "energy_above_hull_meV_per_atom": 62, "magnetic_order": "none"}, "notes_on_the_results": {"notes": ["The density has maxima away from the nuclei, whose 0.57 electrons per formula unit belong to no atom.", "Some are so faint that a small change of the density could remove them. Y has +1.30 e with them and about +1.18 without and Sc has +0.75 e with them and about +0.52 without, so these charges are not settled.", "The basins leave out 5% of the cell, where the density is under 0.001 electrons per bohr³ or belongs to no atom."]}, "run_times": {"this_property": ["Our DFT code, r²SCAN single point with Bader charges (4 atoms, 2,560 k-points): 22 s on 4 vCPUs (AMD EPYC)."]}}